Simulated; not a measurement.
{"material": "amorphous Zr₀.₆Ta₀.₄O₂.₂ on GaAs", "family": "amorphous insulators on silicon, germanium and other cubic channels", "design": {"channel": "GaAs", "host": "Zr", "guest": "Ta", "share": 0.4, "nitrogen": 0}, "what": "one periodic stack of amorphous Zr₀.₆Ta₀.₄O₂.₂ and GaAs(001), with two interfaces", "formula": "Ga48Ta16Zr24As40O100", "method": "A stack is periodic, with two abrupt interfaces on GaAs(001), and has no native oxide, interlayer, hydrogen or fixed charge. Both of the channel's faces end in Ga. The insulator has just enough extra anions to take the electrons of the faces' cut bonds. The insulator was melted and quenched between the faces by the learned potential PET-MAD, with every mass set to 25 u, under restraints that keep the channel whole, its back bonds free of anions, the anions apart and the film unpolarised. Then r²SCAN relaxed it for up to about eight steps at one k-point, with the channel's inner planes held, and lined up the two sides by the potentials at their atoms. The insulator's edges are medians over 6 cells of the glass alone, which PET-MAD quenched and r²SCAN relaxed. They are from PBE0 with 1/ε∞ of exact exchange, in one snapshot of PET-MAD's zero-point and 300 K vibrations. The channel's edges are HSE06's at r²SCAN's lattice, with the valence edge raised as spin–orbit coupling raises r²SCAN's. The code is our DFT code, but for the channel's lattice and spin–orbit shift and the glass's ε∞, which are VASP's.", "check_against_measurements": {"summary": "This method failed its check, against internal photoemission from one group on 12 channels and photoemission from seven groups on silicon. Between channels, a change in the insulator's conduction edge over the channel's valence edge was 0.68 eV off (root mean square), where 0.5 was allowed and predicting no change gives 0.70. A change of insulator was 0.69 eV off for electrons, against 0.64, and 0.87 for holes, against 0.92. Without silica, both were about twice as far off as predicting no change. Against internal photoemission, the conduction edges of insulators other than silica lay 0.5 eV too low on silicon, on average, and 0.5 eV too high on germanium. Barriers for holes were 0.7 eV too high on average, and Al₂O₃'s and HfO₂'s on silicon 0.9 to 2.3 eV too high. Nine of the alloy channels weren't compared, SiGe among them. The channel's gap, which the barrier for electrons subtracts, is unchecked, as are the density, the permittivity and the bonds.", "properties": {}}, "caveats": ["The potential feels no long-range field, and it sets where the ions near the interface end up, and so the interface's dipole. Melting eight pairs again in r²SCAN moved their mean barriers by up to 0.7 eV, and the standard errors leave that out.", "A stack has a gap if r²SCAN gives it over 0.3 eV at its one k-point. The others are averaged in, and the mean is unsound if they are the majority.", "By our own rule, a cell is partly crystallised if its cations' strongest Bragg peak is over half a perfect crystal's. Glassy ones have 0.15 to 0.4 of it, and some lie between.", "The hybrid's gaps of these glasses can miss those of real films by about 2 eV either way. Silica's is 9.9 eV against a measured 8.9 (Afanas'ev and Stesmans, 2000)."], "this_stack": {"electron_barrier_ev": 1.227, "hole_barrier_ev": 3.028, "r2scan_gap_at_one_k_point_ev": 1.821}, "mean_of_all_stacks": {"electron_barrier_ev": 1.316, "hole_barrier_ev": 2.94, "percent_with_a_gap": 100.0}, "partly_crystallised": false, "strongest_bragg_peak_of_the_cations": 0.32, "mean_atom_of_the_channel_faces": {"bonds_to_insulator_anions": 2.125, "bonds_to_insulator_cations": 0.062, "bonds_along_the_face": 0.0, "share_with_under_four_bonds": 0.0}, "largest_force_left_ev_angstrom": 0.249, "quench_ps": 13.8, "structure_from_learned_potential": {"lattice_angstrom": [[11.336, 0.0, 0.0], [0.0, 11.336, 0.0], [0.0, 0.0, 31.777]], "sites_fractional": [["Ga", 0.0068, 0.012, 0.4485], ["Ga", 0.235, 0.2238, 0.439], ["Ga", 0.9883, 0.4672, 0.4524], ["Ga", 0.269, 0.7771, 0.4399], ["Ga", 0.48, 0.9778, 0.4463], ["Ga", 0.7665, 0.2696, 0.4504], ["Ga", 0.4885, 0.5338, 0.4529], ["Ga", 0.7199, 0.7206, 0.4457], ["As", 0.1205, 0.3702, 0.4011], ["As", 0.378, 0.1157, 0.3992], ["As", 0.1162, 0.8782, 0.4012], ["As", 0.3732, 0.6302, 0.3983], ["As", 0.6139, 0.3811, 0.4102], ["As", 0.8689, 0.1254, 0.4042], ["As", 0.6206, 0.8684, 0.4017], ["As", 0.8739, 0.6121, 0.4072], ["Ga", 0.9956, 0.2455, 0.3569], ["Ga", 0.2457, 0.9972, 0.3558], ["Ga", 0.9945, 0.7443, 0.3589], ["Ga", 0.2474, 0.4979, 0.357], ["Ga", 0.5022, 0.2525, 0.359], ["Ga", 0.7475, 0.9977, 0.3583], ["Ga", 0.5007, 0.7504, 0.3549], ["Ga", 0.7452, 0.496, 0.36], ["As", 0.125, 0.125, 0.3122], ["As", 0.375, 0.375, 0.3122], ["As", 0.125, 0.625, 0.3122], ["As", 0.375, 0.875, 0.3122], ["As", 0.625, 0.125, 0.3122], ["As", 0.875, 0.375, 0.3122], ["As", 0.625, 0.625, 0.3122], ["As", 0.875, 0.875, 0.3122], ["Ga", 0.0, 0.0, 0.2676], ["Ga", 0.25, 0.25, 0.2676], ["Ga", 0.0, 0.5, 0.2676], ["Ga", 0.25, 0.75, 0.2676], ["Ga", 0.5, 0.0, 0.2676], ["Ga", 0.75, 0.25, 0.2676], ["Ga", 0.5, 0.5, 0.2676], ["Ga", 0.75, 0.75, 0.2676], ["As", 0.125, 0.375, 0.223], ["As", 0.375, 0.125, 0.223], ["As", 0.125, 0.875, 0.223], ["As", 0.375, 0.625, 0.223], ["As", 0.625, 0.375, 0.223], ["As", 0.875, 0.125, 0.223], ["As", 0.625, 0.875, 0.223], ["As", 0.875, 0.625, 0.223], ["Ga", 0.0, 0.25, 0.1784], ["Ga", 0.25, 0.0, 0.1784], ["Ga", 0.0, 0.75, 0.1784], ["Ga", 0.25, 0.5, 0.1784], ["Ga", 0.5, 0.25, 0.1784], ["Ga", 0.75, 0.0, 0.1784], ["Ga", 0.5, 0.75, 0.1784], ["Ga", 0.75, 0.5, 0.1784], ["As", 0.125, 0.125, 0.1338], ["As", 0.375, 0.375, 0.1338], ["As", 0.125, 0.625, 0.1338], ["As", 0.375, 0.875, 0.1338], ["As", 0.625, 0.125, 0.1338], ["As", 0.875, 0.375, 0.1338], ["As", 0.625, 0.625, 0.1338], ["As", 0.875, 0.875, 0.1338], ["Ga", 0.0005, 0.9971, 0.0872], ["Ga", 0.2477, 0.2546, 0.088], ["Ga", 0.0021, 0.5037, 0.0876], ["Ga", 0.2581, 0.744, 0.0898], ["Ga", 0.5015, 0.9997, 0.0863], ["Ga", 0.7509, 0.2455, 0.0903], ["Ga", 0.4977, 0.4988, 0.0875], ["Ga", 0.7561, 0.7487, 0.0879], ["As", 0.1334, 0.3849, 0.0395], ["As", 0.3774, 0.1375, 0.0434], ["As", 0.14, 0.8703, 0.0466], ["As", 0.3761, 0.6264, 0.0394], ["As", 0.6325, 0.3738, 0.0459], ["As", 0.8696, 0.1258, 0.0424], ["As", 0.6374, 0.8806, 0.0396], ["As", 0.8972, 0.6448, 0.0446], ["Ga", 0.9795, 0.278, 0.0029], ["Ga", 0.2479, 0.0098, 0.0029], ["Ga", 0.0453, 0.7702, 0.9879], ["Ga", 0.2232, 0.5409, 0.9901], ["Ga", 0.5208, 0.2483, 0.9988], ["Ga", 0.7227, 0.0349, 0.9894], ["Ga", 0.5426, 0.7213, 0.001], ["Ga", 0.7799, 0.4993, 0.0111], ["O", 0.6481, 0.9032, 0.8374], ["Ta", 0.0308, 0.3812, 0.7752], ["O", 0.7059, 0.2462, 0.8774], ["O", 0.7033, 0.9619, 0.5485], ["O", 0.9837, 0.749, 0.6354], ["O", 0.9638, 0.476, 0.7231], ["Ta", 0.9199, 0.8962, 0.6495], ["Zr", 0.6313, 0.3477, 0.7073], ["O", 0.1658, 0.8498, 0.8508], ["O", 0.5875, 0.9741, 0.9106], ["O", 0.629, 0.4267, 0.8272], ["O", 0.0677, 0.9273, 0.6765], ["O", 0.2863, 0.2508, 0.4954], ["O", 0.7855, 0.3295, 0.6707], ["O", 0.8435, 0.6089, 0.9403], ["O", 0.507, 0.1645, 0.8647], ["Ta", 0.6294, 0.0998, 0.5369], ["O", 0.0286, 0.6567, 0.8721], ["O", 0.5852, 0.1129, 0.9747], ["Zr", 0.4485, 0.0977, 0.9209], ["O", 0.3842, 0.4109, 0.87], ["Ta", 0.3713, 0.5856, 0.8881], ["O", 0.7489, 0.9163, 0.754], ["O", 0.1826, 0.3554, 0.6568], ["Zr", 0.0016, 0.5471, 0.9162], ["O", 0.6512, 0.5938, 0.9897], ["O", 0.083, 0.0128, 0.8987], ["O", 0.8694, 0.4413, 0.7949], ["O", 0.7838, 0.5599, 0.6344], ["O", 0.5838, 0.6947, 0.6665], ["O", 0.7358, 0.1951, 0.5846], ["O", 0.2427, 0.5752, 0.8502], ["O", 0.9021, 0.4269, 0.8837], ["O", 0.9405, 0.8848, 0.967], ["O", 0.3171, 0.9902, 0.9495], ["Ta", 0.8085, 0.1961, 0.6411], ["O", 0.944, 0.2521, 0.6111], ["Ta", 0.6244, 0.5713, 0.6305], ["O", 0.6938, 0.4219, 0.9259], ["O", 0.947, 0.231, 0.7742], ["O", 0.4198, 0.5004, 0.7777], ["Zr", 0.7147, 0.0525, 0.8727], ["O", 0.7343, 0.657, 0.796], ["Zr", 0.3523, 0.05, 0.599], ["O", 0.5278, 0.7226, 0.7569], ["O", 0.0952, 0.521, 0.4899], ["O", 0.266, 0.6651, 0.5644], ["O", 0.7655, 0.8688, 0.6688], ["O", 0.3816, 0.968, 0.8737], ["Zr", 0.8095, 0.8558, 0.81], ["O", 0.8057, 0.0678, 0.9367], ["O", 0.1827, 0.3901, 0.7404], ["O", 0.2285, 0.1858, 0.5851], ["O", 0.8877, 0.3566, 0.4767], ["O", 0.4731, 0.2782, 0.9421], ["Zr", 0.3075, 0.8219, 0.5372], ["O", 0.2716, 0.8847, 0.6058], ["O", 0.4543, 0.307, 0.721], ["Ta", 0.3463, 0.3672, 0.7581], ["Ta", 0.8853, 0.6026, 0.7667], ["Ta", 0.579, 0.5689, 0.7951], ["O", 0.5637, 0.7414, 0.943], ["O", 0.1018, 0.0658, 0.9858], ["O", 0.4941, 0.6546, 0.8395], ["Ta", 0.3886, 0.8271, 0.753], ["O", 0.6008, 0.6334, 0.477], ["O", 0.3916, 0.9687, 0.7833], ["Zr", 0.8682, 0.2944, 0.5445], ["Zr", 0.0104, 0.0667, 0.8376], ["O", 0.5636, 0.0612, 0.4849], ["Zr", 0.3467, 0.092, 0.8283], ["Ta", 0.5183, 0.037, 0.6718], ["Zr", 0.1309, 0.6907, 0.8219], ["O", 0.484, 0.1224, 0.5644], ["O", 0.5156, 0.9637, 0.6221], ["O", 0.8663, 0.0838, 0.6826], ["Ta", 0.2395, 0.884, 0.9023], ["O", 0.87, 0.388, 0.9797], ["Zr", 0.222, 0.3374, 0.8748], ["O", 0.308, 0.5528, 0.9403], ["Ta", 0.1857, 0.1559, 0.5251], ["Zr", 0.5533, 0.3542, 0.8896], ["Zr", 0.8726, 0.8629, 0.5404], ["Zr", 0.623, 0.7222, 0.5378], ["Zr", 0.8238, 0.0877, 0.7502], ["O", 0.9788, 0.2136, 0.9479], ["O", 0.312, 0.847, 0.7009], ["O", 0.6947, 0.7088, 0.882], ["O", 0.0558, 0.5593, 0.7845], ["O", 0.8705, 0.457, 0.558], ["O", 0.9536, 0.9619, 0.4984], ["O", 0.0313, 0.4965, 0.6222], ["O", 0.2037, 0.4302, 0.5601], ["O", 0.3621, 0.7586, 0.8971], ["O", 0.1836, 0.6439, 0.6775], ["O", 0.5366, 0.9193, 0.7132], ["O", 0.1277, 0.1141, 0.4666], ["O", 0.5746, 0.5835, 0.574], ["O", 0.8659, 0.9522, 0.8607], ["Ta", 0.2334, 0.553, 0.5211], ["O", 0.127, 0.4124, 0.9174], ["O", 0.758, 0.7856, 0.4964], ["O", 0.7633, 0.7313, 0.5768], ["O", 0.2582, 0.006, 0.5369], ["O", 0.6371, 0.1563, 0.6712], ["O", 0.2719, 0.7444, 0.7798], ["O", 0.9475, 0.7427, 0.7937], ["O", 0.2891, 0.1815, 0.889], ["O", 0.4771, 0.816, 0.544], ["O", 0.7315, 0.2182, 0.506], ["O", 0.3674, 0.8809, 0.4693], ["O", 0.3488, 0.2603, 0.8007], ["Zr", 0.1893, 0.8103, 0.6579], ["O", 0.0417, 0.2385, 0.538], ["O", 0.2262, 0.7188, 0.4915], ["Zr", 0.5483, 0.8141, 0.8819], ["O", 0.3703, 0.1011, 0.6609], ["O", 0.637, 0.4919, 0.7435], ["Zr", 0.8422, 0.305, 0.918], ["O", 0.5693, 0.4343, 0.6549], ["O", 0.7423, 0.1112, 0.8102], ["O", 0.1166, 0.3506, 0.8231], ["O", 0.8243, 0.6782, 0.7199], ["O", 0.5292, 0.5336, 0.9057], ["O", 0.1744, 0.0943, 0.8195], ["Zr", 0.1148, 0.3352, 0.6014], ["Ta", 0.9867, 0.0341, 0.9463], ["Ta", 0.6817, 0.6034, 0.9285], ["O", 0.0806, 0.6111, 0.9738], ["O", 0.9794, 0.7259, 0.5495], ["O", 0.3721, 0.51, 0.4927], ["Zr", 0.1003, 0.4949, 0.6805], ["O", 0.7241, 0.252, 0.7528], ["O", 0.9392, 0.9913, 0.7851], ["Zr", 0.6716, 0.7811, 0.7123], ["Zr", 0.9111, 0.6131, 0.5912], ["Zr", 0.7771, 0.2917, 0.8156], ["O", 0.159, 0.8115, 0.9443], ["O", 0.9105, 0.9642, 0.5971], ["O", 0.912, 0.1991, 0.86]]}, "structure_after_r2scan": {"lattice_angstrom": [[11.336, 0.0, 0.0], [0.0, 11.336, 0.0], [0.0, 0.0, 31.777]], "sites_fractional": [["Ga", 0.0079, 0.0119, 0.4471], ["Ga", 0.2362, 0.2256, 0.4385], ["Ga", 0.9906, 0.4688, 0.4525], ["Ga", 0.2696, 0.775, 0.4388], ["Ga", 0.4793, 0.9765, 0.4461], ["Ga", 0.767, 0.2711, 0.4491], ["Ga", 0.4921, 0.5326, 0.4522], ["Ga", 0.7217, 0.7213, 0.4449], ["As", 0.1216, 0.3715, 0.4012], ["As", 0.3787, 0.1164, 0.3994], ["As", 0.1169, 0.877, 0.4009], ["As", 0.3752, 0.6292, 0.3981], ["As", 0.6152, 0.3814, 0.4097], ["As", 0.8695, 0.1265, 0.4038], ["As", 0.6216, 0.8692, 0.4018], ["As", 0.8757, 0.613, 0.4073], ["Ga", 0.9966, 0.2463, 0.3567], ["Ga", 0.2462, 0.9975, 0.3557], ["Ga", 0.9945, 0.7443, 0.3584], ["Ga", 0.2482, 0.4982, 0.3566], ["Ga", 0.5025, 0.2526, 0.3585], ["Ga", 0.748, 0.9983, 0.3579], ["Ga", 0.5015, 0.751, 0.3547], ["Ga", 0.7465, 0.4968, 0.3596], ["As", 0.125, 0.125, 0.3122], ["As", 0.375, 0.375, 0.3122], ["As", 0.125, 0.625, 0.3122], ["As", 0.375, 0.875, 0.3122], ["As", 0.625, 0.125, 0.3122], ["As", 0.875, 0.375, 0.3122], ["As", 0.625, 0.625, 0.3122], ["As", 0.875, 0.875, 0.3122], ["Ga", 0.0, 0.0, 0.2676], ["Ga", 0.25, 0.25, 0.2676], ["Ga", 0.0, 0.5, 0.2676], ["Ga", 0.25, 0.75, 0.2676], ["Ga", 0.5, 0.0, 0.2676], ["Ga", 0.75, 0.25, 0.2676], ["Ga", 0.5, 0.5, 0.2676], ["Ga", 0.75, 0.75, 0.2676], ["As", 0.125, 0.375, 0.223], ["As", 0.375, 0.125, 0.223], ["As", 0.125, 0.875, 0.223], ["As", 0.375, 0.625, 0.223], ["As", 0.625, 0.375, 0.223], ["As", 0.875, 0.125, 0.223], ["As", 0.625, 0.875, 0.223], ["As", 0.875, 0.625, 0.223], ["Ga", 0.0, 0.25, 0.1784], ["Ga", 0.25, 0.0, 0.1784], ["Ga", 0.0, 0.75, 0.1784], ["Ga", 0.25, 0.5, 0.1784], ["Ga", 0.5, 0.25, 0.1784], ["Ga", 0.75, 0.0, 0.1784], ["Ga", 0.5, 0.75, 0.1784], ["Ga", 0.75, 0.5, 0.1784], ["As", 0.125, 0.125, 0.1338], ["As", 0.375, 0.375, 0.1338], ["As", 0.125, 0.625, 0.1338], ["As", 0.375, 0.875, 0.1338], ["As", 0.625, 0.125, 0.1338], ["As", 0.875, 0.375, 0.1338], ["As", 0.625, 0.625, 0.1338], ["As", 0.875, 0.875, 0.1338], ["Ga", 0.9995, 0.9991, 0.0877], ["Ga", 0.2452, 0.2564, 0.0885], ["Ga", 0.9995, 0.5081, 0.0878], ["Ga", 0.2597, 0.7414, 0.0882], ["Ga", 0.5006, 0.9999, 0.0866], ["Ga", 0.7491, 0.2474, 0.0909], ["Ga", 0.4943, 0.5023, 0.0876], ["Ga", 0.7539, 0.7497, 0.088], ["As", 0.1296, 0.3878, 0.0409], ["As", 0.3764, 0.1396, 0.0444], ["As", 0.141, 0.8759, 0.0472], ["As", 0.3713, 0.6177, 0.0372], ["As", 0.6307, 0.3771, 0.0471], ["As", 0.8662, 0.126, 0.0438], ["As", 0.6325, 0.8784, 0.0399], ["As", 0.8952, 0.6493, 0.0441], ["Ga", 0.9706, 0.2855, 0.0071], ["Ga", 0.2478, 0.0157, 0.0027], ["Ga", 0.0556, 0.7803, 0.9872], ["Ga", 0.213, 0.5217, 0.9819], ["Ga", 0.521, 0.2485, 0.0013], ["Ga", 0.722, 0.0336, 0.9918], ["Ga", 0.5356, 0.7197, 0.0003], ["Ga", 0.7734, 0.5041, 0.0118], ["O", 0.6562, 0.9145, 0.8372], ["Ta", 0.0374, 0.3692, 0.7773], ["O", 0.7206, 0.2474, 0.8735], ["O", 0.7067, 0.9649, 0.5486], ["O", 0.9965, 0.7553, 0.6351], ["O", 0.9626, 0.4811, 0.7254], ["Ta", 0.9306, 0.9045, 0.6483], ["Zr", 0.6323, 0.3341, 0.701], ["O", 0.1533, 0.857, 0.851], ["O", 0.6008, 0.9889, 0.9099], ["O", 0.601, 0.4149, 0.8267], ["O", 0.079, 0.933, 0.6751], ["O", 0.2858, 0.2515, 0.4957], ["O", 0.7917, 0.3248, 0.6692], ["O", 0.8403, 0.6161, 0.9367], ["O", 0.5011, 0.1809, 0.8659], ["Ta", 0.6318, 0.1017, 0.5358], ["O", 0.0317, 0.6613, 0.8759], ["O", 0.5823, 0.1102, 0.978], ["Zr", 0.4574, 0.103, 0.9229], ["O", 0.3744, 0.4088, 0.875], ["Ta", 0.3718, 0.5875, 0.8868], ["O", 0.7552, 0.9172, 0.7534], ["O", 0.1832, 0.3576, 0.6575], ["Zr", 0.9999, 0.5534, 0.9206], ["O", 0.649, 0.597, 0.987], ["O", 0.115, 0.0057, 0.9048], ["O", 0.8653, 0.4182, 0.7961], ["O", 0.7925, 0.5696, 0.6359], ["O", 0.5858, 0.7011, 0.6653], ["O", 0.7427, 0.1973, 0.5825], ["O", 0.2352, 0.5689, 0.8519], ["O", 0.9458, 0.4082, 0.8882], ["O", 0.9582, 0.8959, 0.9631], ["O", 0.3275, 0.9894, 0.9502], ["Ta", 0.8159, 0.1926, 0.6385], ["O", 0.9494, 0.2549, 0.6098], ["Ta", 0.6333, 0.5804, 0.6294], ["O", 0.7042, 0.4312, 0.9188], ["O", 0.9673, 0.2249, 0.7612], ["O", 0.4202, 0.4927, 0.7665], ["Zr", 0.7503, 0.0532, 0.8737], ["O", 0.7291, 0.6301, 0.799], ["Zr", 0.3525, 0.0485, 0.5969], ["O", 0.5305, 0.7177, 0.7561], ["O", 0.0956, 0.5163, 0.492], ["O", 0.269, 0.6642, 0.5636], ["O", 0.7772, 0.8655, 0.6669], ["O", 0.3915, 0.9752, 0.8751], ["Zr", 0.8075, 0.8465, 0.8094], ["O", 0.8049, 0.068, 0.9408], ["O", 0.1803, 0.3849, 0.7408], ["O", 0.2265, 0.1832, 0.5843], ["O", 0.8867, 0.3592, 0.4761], ["O", 0.4819, 0.2806, 0.9437], ["Zr", 0.3086, 0.8203, 0.5355], ["O", 0.2743, 0.8821, 0.6054], ["O", 0.455, 0.2911, 0.7127], ["Ta", 0.3487, 0.3554, 0.7502], ["Ta", 0.8801, 0.5877, 0.7684], ["Ta", 0.569, 0.5674, 0.7906], ["O", 0.5604, 0.7508, 0.9422], ["O", 0.1076, 0.0785, 0.9845], ["O", 0.487, 0.6311, 0.8352], ["Ta", 0.3874, 0.8268, 0.7543], ["O", 0.6036, 0.6339, 0.4763], ["O", 0.3929, 0.9667, 0.7851], ["Zr", 0.8705, 0.2992, 0.5421], ["Zr", 0.041, 0.0137, 0.8425], ["O", 0.563, 0.0591, 0.4853], ["Zr", 0.3524, 0.1002, 0.8294], ["Ta", 0.5166, 0.0402, 0.6708], ["Zr", 0.1257, 0.6845, 0.824], ["O", 0.489, 0.1234, 0.5654], ["O", 0.5143, 0.9598, 0.6228], ["O", 0.875, 0.0781, 0.6791], ["Ta", 0.2478, 0.8875, 0.904], ["O", 0.8628, 0.3943, 0.9799], ["Zr", 0.2113, 0.3411, 0.8821], ["O", 0.3159, 0.5812, 0.9405], ["Ta", 0.1839, 0.1546, 0.5232], ["Zr", 0.5537, 0.3549, 0.8889], ["Zr", 0.874, 0.8661, 0.5391], ["Zr", 0.6248, 0.7231, 0.5362], ["Zr", 0.8473, 0.0844, 0.7516], ["O", 0.9778, 0.2249, 0.9527], ["O", 0.3096, 0.8462, 0.7029], ["O", 0.684, 0.7156, 0.8795], ["O", 0.0488, 0.5453, 0.7911], ["O", 0.8705, 0.4623, 0.5575], ["O", 0.9583, 0.9653, 0.4984], ["O", 0.0331, 0.498, 0.622], ["O", 0.2119, 0.4306, 0.5614], ["O", 0.3681, 0.7636, 0.8879], ["O", 0.1847, 0.6415, 0.6792], ["O", 0.5366, 0.9227, 0.7129], ["O", 0.1291, 0.1139, 0.4653], ["O", 0.5781, 0.5862, 0.5737], ["O", 0.8738, 0.9207, 0.8611], ["Ta", 0.2378, 0.5506, 0.5204], ["O", 0.1491, 0.4278, 0.9325], ["O", 0.7613, 0.7869, 0.4956], ["O", 0.7651, 0.7324, 0.5762], ["O", 0.2613, 0.0056, 0.5362], ["O", 0.6391, 0.1557, 0.6647], ["O", 0.2738, 0.7448, 0.7829], ["O", 0.9432, 0.7284, 0.795], ["O", 0.2854, 0.1876, 0.8903], ["O", 0.4787, 0.8162, 0.5428], ["O", 0.7317, 0.2206, 0.5048], ["O", 0.3664, 0.8789, 0.4687], ["O", 0.3632, 0.255, 0.7941], ["Zr", 0.1914, 0.8071, 0.6567], ["O", 0.0435, 0.2438, 0.5364], ["O", 0.2277, 0.7142, 0.4904], ["Zr", 0.55, 0.8357, 0.8834], ["O", 0.3682, 0.1012, 0.6586], ["O", 0.6514, 0.45, 0.7487], ["Zr", 0.8456, 0.3059, 0.9185], ["O", 0.5776, 0.4445, 0.6547], ["O", 0.7771, 0.1236, 0.8115], ["O", 0.1163, 0.3346, 0.8262], ["O", 0.811, 0.6758, 0.7253], ["O", 0.5275, 0.5337, 0.9059], ["O", 0.1816, 0.0909, 0.82], ["Zr", 0.1215, 0.3347, 0.6011], ["Ta", 0.992, 0.0501, 0.9434], ["Ta", 0.6771, 0.6096, 0.926], ["O", 0.0771, 0.618, 0.9754], ["O", 0.9822, 0.7306, 0.5495], ["O", 0.3762, 0.5069, 0.4924], ["Zr", 0.0961, 0.4957, 0.6806], ["O", 0.7145, 0.2216, 0.7466], ["O", 0.95, 0.9768, 0.7874], ["Zr", 0.6752, 0.7929, 0.7097], ["Zr", 0.9154, 0.6147, 0.5899], ["Zr", 0.73, 0.3034, 0.8035], ["O", 0.1819, 0.8037, 0.9457], ["O", 0.9183, 0.9682, 0.5957], ["O", 0.9368, 0.1269, 0.8812]]}, "definitions": "The barrier for holes is the channel's valence edge less the insulator's, and that for electrons is the insulator's conduction edge less the channel's. By our own rule, the glass's valence edge passes over one filled level for every 20 anions, which in oxides usually puts it 0.2 to 0.7 eV under the highest, and with nitrogen can put it further. Its conduction edge passes over up to as many empty levels that are spread over fewer than ten atoms.", "run_times": ["r²SCAN and HSE06 on the channel's crystal in our DFT code (8 atoms): 46 s on 16 vCPUs (Intel Xeon).", "melt, quench and vibrations of the glass with PET-MAD, 6 runs (96 atoms): 2,016 to 2,925 s each on 4 vCPUs (AMD EPYC).", "r²SCAN relaxation of the glass in our DFT code, 6 runs (96 atoms): 234 to 653 s each on 16 vCPUs (AMD EPYC, Intel Xeon).", "levels of the glass in our DFT code, once with HSE06 and twice with dielectric-dependent PBE0, 6 runs (96 atoms): 194 to 673 s each on 16 vCPUs (AMD EPYC, Intel Xeon).", "melt and quench of the insulator on the channel with PET-MAD, 10 runs (228 atoms): 960 to 3,645 s each on 16 vCPUs (AMD EPYC).", "r²SCAN relaxation of the stack in our DFT code, 10 runs (228 atoms): 246 to 506 s each on 16 vCPUs (AMD EPYC, Intel Xeon)."]}